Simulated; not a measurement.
{"series": "Capture at the levels of Ge_Si–v_O in α-quartz SiO₂", "what_changes": "the charge", "about": "These values are gathered from the members' own records, and the series may have further members that aren't given here. A pair of members is compared in the methods that have both. The methods disagree on it if two put it in opposite orders, each by more than any stated margin, and it's otherwise too close to tell if one is within that margin. Signs are counted likewise. A percentage is null where the mean size is within the margin. Agreement between methods doesn't show that they're right.", "quantities": [{"quantity": "the level above the valence band, in eV", "methods_and_checks": ["DFT, in supercells of 120 to 224 sites, with the screened hybrid HSE06, r²SCAN with 1/ε∞ of exact exchange (DD-r²SCAN), the middle-range hybrid HISS and plain r²SCAN. Each has its own band edges and its own curves, along the line between the two charges' minima. A small v is a vacancy. HSE06's levels passed their lab check, missing 55 measured ones, mostly in Si, Ge and GaN, by 0.13 eV on average (10% of the gap), while HISS's and r²SCAN's failed it. HSE06's differences within a host missed by 0.14 eV, nearly their own mean size, its only three in oxides were about 0.4 eV too shallow, and no gate oxide or silicon nitride was checked."], "members": [{"member": "(+2/+1)", "note": "+1 is never the stable charge. Its own record has further notes.", "HSE06": 2.28, "DD-r²SCAN": 3.87, "HISS": 2.96, "r²SCAN": 1.31}, {"member": "(0/-1)", "note": "Its own record has further notes.", "HSE06": 6.92, "DD-r²SCAN": 8.78, "HISS": 7.83, "r²SCAN": 5.91}, {"member": "(-1/-2)", "note": "Its own record has further notes. The search for starts, in HSE06 or r²SCAN, met a state well under its own lowest Ge_Si–v_O(-2), at this charge or another, in which the host had rearranged further or another defect had formed. That state wasn't taken as a start.", "HSE06": 7.29, "HISS": 8.2, "r²SCAN": 6.42}], "agreement": {"margin": 0.03, "all methods": {"on_each_member's_sign": {"agree": 3, "disagree": 0}, "on_each_pair's_order": {"agree": 3, "disagree": 0}}, "HISS against HSE06": {"on_each_member's_sign": {"agree": 3, "disagree": 0}, "on_each_pair's_order": {"agree": 3, "disagree": 0}, "mean_difference": 0.833, "mean_absolute_difference_as_percent_of_the_mean_size": 15.2, "mean_absolute_difference_in_changes_between_members_as_percent_of_their_mean_size": 4.6}, "r²SCAN against HSE06": {"on_each_member's_sign": {"agree": 3, "disagree": 0}, "on_each_pair's_order": {"agree": 3, "disagree": 0}, "mean_difference": -0.95, "mean_absolute_difference_as_percent_of_the_mean_size": 17.3, "mean_absolute_difference_in_changes_between_members_as_percent_of_their_mean_size": 2.8}, "DD-r²SCAN against HSE06": {"on_each_member's_sign": {"disagree": 0}, "on_each_pair's_order": {"disagree": 0}, "mean_difference": 1.72, "mean_absolute_difference_as_percent_of_the_mean_size": 37.5, "mean_absolute_difference_in_changes_between_members_as_percent_of_their_mean_size": 5.8}}}, {"quantity": "the mean of the two charges' relaxation energies, in eV", "methods_and_checks": ["DFT, in supercells of 120 to 224 sites, with the screened hybrid HSE06, r²SCAN with 1/ε∞ of exact exchange (DD-r²SCAN), the middle-range hybrid HISS and plain r²SCAN. Each has its own band edges and its own curves, along the line between the two charges' minima. A small v is a vacancy. These missed their lab check: 20 in HSE06, mostly in GaN, were too large by 0.17 eV on average (53% of their mean), as an offset and not a factor, though changes within a host were good to 28%."], "members": [{"member": "(+2/+1)", "note": "+1 is never the stable charge. Its own record has further notes.", "HSE06": 2.6, "DD-r²SCAN": 2.85, "HISS": 2.85, "r²SCAN": 2.45}, {"member": "(0/-1)", "note": "Its own record has further notes. HSE06's, DD-r²SCAN's, HISS's and r²SCAN's rest on an extended curve.", "HSE06": 2.05, "DD-r²SCAN": 2.21, "HISS": 2.16, "r²SCAN": 1.95}, {"member": "(-1/-2)", "note": "Its own record has further notes.", "HSE06": 1.46, "HISS": 1.58, "r²SCAN": 1.36}], "agreement": {"margin": 0.03, "all methods": {"on_each_member's_sign": {"agree": 3, "disagree": 0}, "on_each_pair's_order": {"agree": 3, "disagree": 0}}, "HISS against HSE06": {"on_each_member's_sign": {"agree": 3, "disagree": 0}, "on_each_pair's_order": {"agree": 3, "disagree": 0}, "mean_absolute_difference_as_percent_of_the_mean_size": 7.9, "mean_absolute_difference_in_changes_between_members_as_percent_of_their_mean_size": 12.3}, "r²SCAN against HSE06": {"on_each_member's_sign": {"agree": 3, "disagree": 0}, "on_each_pair's_order": {"agree": 3, "disagree": 0}, "mean_difference": -0.117, "mean_absolute_difference_as_percent_of_the_mean_size": 5.7, "mean_absolute_difference_in_changes_between_members_as_percent_of_their_mean_size": 4.4}, "DD-r²SCAN against HSE06": {"on_each_member's_sign": {"disagree": 0}, "on_each_pair's_order": {"disagree": 0}, "mean_difference": 0.205, "mean_absolute_difference_as_percent_of_the_mean_size": 8.8, "mean_absolute_difference_in_changes_between_members_as_percent_of_their_mean_size": 16.4}}}, {"quantity": "the classical barrier to capturing an electron, in eV, where the level is in the gap and the curves give one under 2.5", "methods_and_checks": ["DFT, in supercells of 120 to 224 sites, with the screened hybrid HSE06, r²SCAN with 1/ε∞ of exact exchange (DD-r²SCAN), the middle-range hybrid HISS and plain r²SCAN. Each has its own band edges and its own curves, along the line between the two charges' minima. A small v is a vacancy. These missed their lab check: half of 16 in HSE06 were 0.12 to 2.3 eV where the measured activation energy is under 0.09, so a high one doesn't show that the real capture is slow."], "members": [{"member": "(+2/+1)", "note": "+1 is never the stable charge. Its own record has further notes. HSE06's is not found, as the level stops moving. DD-r²SCAN's and HISS's rest on an extended curve."}, {"member": "(0/-1)", "note": "Its own record has further notes. HSE06's, DD-r²SCAN's and r²SCAN's rest on an extended curve.", "DD-r²SCAN": 0.03}, {"member": "(-1/-2)", "note": "Its own record has further notes."}]}]}